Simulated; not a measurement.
{"formula": "SrMn2CrF8", "space_group": "Cmmm", "property": "Bader charges", "method": {"name": "r²SCAN+U (U = 1.7 eV on Mn and 1 eV on Cr), with Bader's analysis of the density", "program": "our DFT code", "known_error": "In our tests on over 100 crystals, our DFT code's and VASP's mean charges of an element differed by 0.01 e in the median, and by about 0.3 e at most, in perchlorates, where our DFT code's match a calculation with all the electrons."}, "notes": ["A Bader charge is not an oxidation state: in a salt it's usually smaller, and in an alloy it also counts how the atoms share the space.", "Our own script averages the atoms' charges, and gives any maximum of the density on a bond between two like atoms of a non-metal or metalloid to those atoms.", "The remaining notes are on the crystal's structure and ground state.", "In our tests on five chlorides and bromides, the gap in r²SCAN with a U was up to 1.5 eV too narrow. We have tested no fluoride, whose gap may be several eV too narrow.", "r²SCAN+U can choose the wrong magnetic order, or give one to a crystal that really has none."], "values": {"mean_charges_e": {"Sr": 1.72, "Mn": 1.65, "Cr": 1.62, "F": -0.83}, "mean_basin_volumes_Å3": {"Sr": 17.1, "Mn": 10.6, "Cr": 10.5, "F": 15.9}}, "structure": {"cell": {"a": 7.025, "b": 7.389, "c": 6.79}, "sites": [["Sr", "2a", 0, 0, 0], ["Mn", "4l", 0, 0.5, 0.2631], ["Cr", "2d", 0, 0, 0.5], ["F", "4i", 0, 0.327, 0], ["F", "4j", 0, 0.3159, 0.5], ["F", "8o", 0.1983, 0, 0.2843]], "relaxed_in": "r²SCAN+U (U = 1.7 eV on Mn and 1 eV on Cr)", "starting_structure": "a calculated one from the Alexandria database"}, "ground_state": {"method": "r²SCAN+U", "program": "our DFT code", "energy_above_hull_meV_per_atom": 78, "magnetic_order": "antiferromagnetic"}, "run_times": {"this_property": ["Our DFT code, r²SCAN+U single point with Bader charges (24 atoms, 128 k-points, spin-polarised): 31 s on 16 vCPUs (AMD EPYC)."]}}